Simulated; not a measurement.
{"formula": "RbTl4Np3O12", "space_group": "Im-3m", "property": "magnetic ground state among collinear orders", "method": {"name": "r²SCAN", "program": "dft", "known_error": "On compounds of Ce, Yb and the actinides in our tests, it told rightly whether a magnet has a net moment or is an antiferromagnet in 29 of 41, and gave moments to 30 of 43 that have no magnetic order."}, "notes": ["The moments are spins alone, and a site's is that within a sphere whose radius is about 0.4 of its atom's shortest bond.", "The values with spin–orbit coupling rest on a further run, with no atom moved and the spins started along c. All the others leave it out. A small change in an actinide's spin doesn't show that the coupling matters little.", "A partly filled 5f shell has several states in r²SCAN, and a calculation can end in one that is up to 0.1 eV per atom above the lowest, with another gap and another ranking of the magnetic orders.", "The moments on neptunium are the spins alone, without the orbital moment, which opposes the spin and is usually as large or larger. The real moments on neptunium, and their order, may be quite different, or they may vanish.", "r²SCAN can give a metal moments that are too large, or that the real one lacks, and can choose the wrong order."], "caution": "Some of these results are doubtful; see the notes after them.", "structure": {"cell": {"a": 8.821}, "sites": [["Rb", "2a", 0, 0, 0], ["Tl", "8c", 0.25, 0.25, 0.25], ["Np", "6b", 0, 0.5, 0.5], ["O", "12d", 0.25, 0, 0.5], ["O", "12e", 0.2927, 0, 0]], "relaxed_in": "r²SCAN", "starting_structure": "a calculated one from the Alexandria database"}, "values": {"magnetic_order": "antiferromagnetic", "kind_of_order_is_decided_in_this_method": false, "net_moment_μB_per_formula_unit": 0.0, "site_moments_μB": {"Np": [0.6, -0.6]}, "with_spin_orbit": {"sizes_of_spin_moments_μB": {"Np": 0.54}}, "without_it_on_the_same_k_points": {"sizes_of_spin_moments_μB": {"Np": 0.6}}, "list_of_orders": [{"order": "the ground state's order (spins opposed in all of the Np–Np pairs at 4.41 Å)", "energy_meV_per_magnetic_atom": -3.6}, {"order": "spins opposed in 2/3 of the Np–Np pairs at 4.41 Å", "energy_meV_per_magnetic_atom": -1.4}, {"order": "parallel spins", "energy_meV_per_magnetic_atom": 0}, {"order": "spins opposed in 1/3 of the Np–Np pairs at 4.41 Å", "energy_meV_per_magnetic_atom": 1.1}]}, "ground_state": {"method": "r²SCAN", "program": "dft", "energy_above_hull_meV_per_atom": 62}, "notes_on_the_results": {"notes": ["By their coarse meshes of k-points, the list's energies can be several meV off.", "The magnetic order is undecided, since the lowest states are too close to rank with confidence. One of them has a net moment of 0.6 μB per formula unit, and the values are for another. Spins are opposed in all of the Np–Np pairs at 4.41 Å and in none at 6.24 Å. The spins form alternating (111) layers, 2.5 Å apart. The pairs that O bridges at over 140° are Np–O–Np at 4.41 Å (180°), all opposed.", "This is the lowest state found from 13 collinear starts. The list's distances and energies, per Np, are from rougher runs with fewer k-points, on the structure relaxed from parallel spins. With the full k-points, and relaxed only where that promised a gain, this state lies 3.4 meV per Np below parallel spins. Relaxing this order promised next to no gain, so its structure is the one to which the parallel start relaxed. The list leaves out the state without moments, which lies at +297.", "The ground state's Fermi level lies less than 0.1 eV above a gap of about 0.5 eV, with 4 electrons between them for every 40 atoms, and less than 0.1 eV below a gap of about 1.2 eV, with 2 holes between them for every 40 atoms. r²SCAN puts the filled 5f levels of neptunium too high and the empty ones too low, which can close a gap. Such salts are usually insulators, so the real crystal may well have a gap."]}}